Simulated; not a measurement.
{"formula": "BiZn2SbO6", "space_group": "R3", "property": "electronic permittivity and Born charges", "method": {"name": "HSE06 perturbation theory, with the ions held, on the structure from r²SCAN", "program": "dft", "known_error": "In our tests of HSE06 on 19 crystals without moments, the electronic permittivity was typically 2% from the measured one, and at worst 35% too low."}, "notes": ["The indices and the reflectance, at normal incidence, hold well below the gap and above the vibrations, and the polarisability is by Clausius and Mossotti's relation. A single permittivity is a mean over directions, and the single index and the reflectance follow from the mean electronic permittivity. The principal indices are listed lowest first, and the birefringence is their spread.", "Tensors have x along a and y in the plane of a and b, and a Born tensor is that of the atom at its site's listed position, with a row for each direction of the field. An element's sites are numbered in the structure's order.", "The structure's stability wasn't tested in HSE06.", "The values leave out spin–orbit coupling.", "The remaining notes are on the crystal's structure and ground state.", "With spin–orbit coupling a gap in r²SCAN is usually too narrow, so it needn't be nearer the real one than the gap without."], "caution": "Some of these results are doubtful; see the notes after them.", "structure": {"cell": {"a": 5.329, "c": 16.085}, "sites": [["Bi", "3a", 0, 0, 0], ["Zn", "3a", 0, 0, 0.2034], ["Zn", "3a", 0, 0, 0.79], ["Sb", "3a", 0, 0, 0.5177], ["O", "9b", 0.0012, 0.6907, 0.5876], ["O", "9b", 0.0294, 0.3424, 0.1171]], "relaxed_in": "r²SCAN", "starting_structure": "a calculated one from the Alexandria database"}, "values": {"electronic_permittivity": 4.31, "refractive_index": 2.08, "principal_refractive_indices": [2.07, 2.07, 2.09], "birefringence": 0.019, "reflectance_below_the_gap": 0.122, "electronic_polarisability_Å3_per_formula_unit": 16.5, "electronic_permittivity_tensor": [[4.29, 0, 0], [0, 4.29, 0], [0, 0, 4.37]], "born_charges_e": [{"site": "Bi", "mean": 4.62, "tensor": [[4.0, 0.2, 0], [-0.2, 4.0, 0], [0, 0, 5.86]]}, {"site": "Zn1", "mean": 2.29, "tensor": [[2.47, 0.16, 0], [-0.16, 2.47, 0], [0, 0, 1.92]]}, {"site": "Zn2", "mean": 2.09, "tensor": [[2.4, 0.03, 0], [-0.03, 2.4, 0], [0, 0, 1.48]]}, {"site": "Sb", "mean": 5.08, "tensor": [[5.37, -0.74, 0], [0.74, 5.37, 0], [0, 0, 4.52]]}, {"site": "O1", "mean": -2.37, "tensor": [[-2.79, 0.39, -1.16], [0.23, -2.01, 0.34], [-1.06, 0.32, -2.31]]}, {"site": "O2", "mean": -2.32, "tensor": [[-2.19, 0.03, -0.14], [-0.04, -2.5, -0.75], [-0.05, -0.8, -2.28]]}]}, "ground_state": {"method": "r²SCAN", "program": "dft", "energy_above_hull_meV_per_atom": 60, "magnetic_order": "none"}, "notes_on_the_results": {"notes": ["Those differ slightly, which adds to the error of any difference between the runs, and can by itself fail a check.", "The field's first k-mesh was too coarse, so HSE06's response is from a finer one.", "The remaining notes are on the crystal's structure and ground state.", "Without spin–orbit coupling, a wide gap in r²SCAN of an oxide of Bi is typically within about 10% of the measured edge of absorption."]}, "run_times": {"this_property": ["HSE06 single point (10 atoms, 25 k-points): 7 s on 16 vCPUs (AMD EPYC).", "HSE06 DFPT permittivity and Born charges with their ground state (10 atoms, 25 k-points): 2.2 min on 16 vCPUs (AMD EPYC).", "HSE06 DFPT permittivity and Born charges with their ground state (10 atoms, 81 k-points, further k-points of its own for the field's response): 36 s on 16 vCPUs (AMD EPYC).", "Together these used 47 vCPU-minutes."]}}